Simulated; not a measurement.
{"formula": "CaAl2SiO6", "space_group": "Cc", "property": "electronic permittivity and Born charges", "method": {"name": "HSE06 perturbation theory, with the ions held, on the structure from r²SCAN", "program": "dft", "known_error": "In our tests of HSE06 on 19 crystals without moments, the electronic permittivity was typically 2% from the measured one, and at worst 35% too low."}, "notes": ["The indices and the reflectance, at normal incidence, hold well below the gap and above the vibrations, and the polarisability is by Clausius and Mossotti's relation. A single permittivity is a mean over directions, and the single index and the reflectance follow from the mean electronic permittivity. The principal indices are listed lowest first, and the birefringence is their spread.", "Tensors have x along a and y in the plane of a and b, and a Born tensor is that of the atom at its site's listed position, with a row for each direction of the field. An element's sites are numbered in the structure's order.", "The structure's stability wasn't tested in HSE06.", "The remaining notes are on the crystal's structure and ground state.", "The gap in r²SCAN is typically 20 to 30% too narrow, by our tests."], "caution": "The crystal's structure or ground state is in some doubt; see the notes after the results.", "values": {"electronic_permittivity": 2.92, "refractive_index": 1.71, "principal_refractive_indices": [1.694, 1.706, 1.724], "birefringence": 0.031, "reflectance_below_the_gap": 0.068, "electronic_polarisability_Å3_per_formula_unit": 9.8, "electronic_permittivity_tensor": [[2.88, 0, 0.03], [0, 2.91, 0], [0.03, 0, 2.96]], "born_charges_e": [{"site": "Ca", "mean": 2.41, "tensor": [[2.23, 0.02, 0.04], [0.05, 2.48, -0.07], [0.02, -0.07, 2.5]]}, {"site": "Al1", "mean": 3.1, "tensor": [[3.13, -0.1, -0.02], [-0.06, 3.14, -0.01], [-0.03, -0.04, 3.03]]}, {"site": "Al2", "mean": 2.58, "tensor": [[2.58, -0.11, 0.08], [-0.03, 2.54, 0.03], [0.08, 0.01, 2.62]]}, {"site": "Si", "mean": 3.36, "tensor": [[3.23, -0.27, 0.01], [-0.04, 3.28, -0.04], [0.02, 0.02, 3.58]]}, {"site": "O1", "mean": -1.94, "tensor": [[-2.13, 0.18, -0.11], [0.13, -1.79, -0.14], [-0.09, -0.11, -1.91]]}, {"site": "O2", "mean": -1.89, "tensor": [[-1.81, 0.56, -0.12], [0.55, -2.18, 0.03], [-0.12, 0, -1.68]]}, {"site": "O3", "mean": -1.91, "tensor": [[-1.58, -0.24, 0.25], [-0.21, -1.78, 0.54], [0.22, 0.6, -2.35]]}, {"site": "O4", "mean": -1.88, "tensor": [[-1.71, -0.03, 0.15], [-0.05, -1.88, 0.14], [0.17, 0.17, -2.06]]}, {"site": "O5", "mean": -1.92, "tensor": [[-1.78, 0.29, -0.08], [0.29, -2.1, -0.04], [-0.11, -0.05, -1.88]]}, {"site": "O6", "mean": -1.92, "tensor": [[-2.17, 0.2, -0.19], [0.07, -1.73, -0.09], [-0.15, -0.04, -1.86]]}]}, "measured": ["Measured on CaAl2SiO6 (clinopyroxene, C2/c): refractive index 1.735 (at 589 nm, greatest principal value).", "Measured on CaAl2SiO6 (clinopyroxene, C2/c): refractive index 1.71 (at 589 nm, least principal value)."], "structure": {"cell": {"a": 9.631, "b": 8.631, "c": 5.268, "beta": 105.91}, "sites": [["Ca", "4a", 0, 0.1866, 0], ["Al", "4a", 0.0081, 0.4107, 0.5208], ["Al", "4a", 0.2972, 0.402, 0.9695], ["Si", "4a", 0.2223, 0.0963, 0.5418], ["O", "4a", 0.1065, 0.4266, 0.8833], ["O", "4a", 0.1402, 0.2576, 0.4626], ["O", "4a", 0.1626, 0.0111, 0.7714], ["O", "4a", 0.3737, 0.4742, 0.7329], ["O", "4a", 0.3719, 0.2226, 0.0802], ["O", "4a", 0.3973, 0.0898, 0.634]], "relaxed_in": "r²SCAN", "starting_structure": "a calculated one from the Materials Project"}, "ground_state": {"method": "r²SCAN", "program": "dft", "energy_above_hull_meV_per_atom": 56, "magnetic_order": "none"}, "notes_on_the_results": {"notes": ["The remaining notes are on the crystal's structure and ground state.", "Another structure of this formula, one from the Materials Project in space group C2, lies 36 meV per atom below the crystal."]}, "run_times": {"this_property": ["HSE06 single point (20 atoms, 12 k-points): 14 s on 16 vCPUs (AMD EPYC).", "HSE06 DFPT permittivity and Born charges with their ground state (20 atoms, 12 k-points): 2.5 min on 16 vCPUs (AMD EPYC).", "Together these used 45 vCPU-minutes."]}}